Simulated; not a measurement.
{"material": "amorphous SiO₂/largely crystalline HfO₂ with an oxide layer of 75% Tc and 25% B", "family": "dipole layers between amorphous silica and largely crystalline hafnia", "design": {"dopant": "B", "codopant": "Tc", "share": 75}, "added_cations_1e14_per_cm2": {"B": 1.81, "Tc": 5.44}, "method": "Learned potentials made this structure. NEP89 quenched the two films, and PET-MAD relaxed them, and then, with every mass set to 25 u, melted the middle of the stack at 5000 K, held it at 3200 K for 4.5 ps, cooled it to 1400 K in 9 ps and then to 100 K, and relaxed it. r²SCAN at 500 eV (PAW, Γ point, dipole correction) then relaxed it for up to 12 steps, towards 0.12 eV/Å. Atoms tagged 0 stayed where the potentials put them, and those tagged 2 moved as one body. The undoped stacks' and crystalline oxides' values were calculated beforehand in the DFT code, with the same PAW files. A threshold shift is the vacuum step of a blank, which is the same stack with a layer of HfO₂, less this stack's. In trials with Tc alone, no chain of bonds joined the silica to the hafnia in 8 of 11 cells. The shift of such a cell is that of two separate faces with the oxide between them, and not of a bonded gate stack.", "check_against_measurements": "This method missed its check: for six elements, differences between mean shifts were 0.32 V off, where 0.25 was allowed and predicting no change gives 0.44. That supports a large change's direction, and not its size. The other quantities are unchecked. No measured shift was compared for B. No measured shift was compared for Tc.", "limits": "There is no silicon channel, gate metal or fixed charge, and the layer was put at the interface by hand. The potentials have no explicit long-range electrostatics. PET-MAD's energies favour large dipoles more than r²SCAN's do, so it probably exaggerates differences between layers. The slab's free faces can set its gap. The melt's height is fixed by an assumed volume for each oxide, which the added thickness mostly repeats.", "note": "This is one small glass. Its step scatters from glass to glass by 0.6 to 1.2 V, depending on the layer, so only the mean of many is a prediction. A state's shares are as the DFT code divides it among the atoms, and another division would give other shares.", "zero_of_the_shifts": "The blank only adds HfO₂ to HfO₂, which should shift nothing, yet its vacuum step lies 0.26 ± 0.05 V from that of the stack with no layer, for an unknown cause. So the zero of these shifts is unsure by about that much, and those from the blank were mostly more negative than the measured ones.", "r2SCAN": {"vacuum_step_hafnia_less_silica_eV": -2.853, "slab_gap_eV": 0.45, "highest_filled_state_shares": {"O": 0.96, "Si": 0.04, "Hf": 0.0, "Tc": 0.0, "B": 0.0}, "lowest_empty_state_shares": {"O": 0.5, "Si": 0.0, "Hf": 0.02, "Tc": 0.48, "B": 0.0}, "threshold_shift_V": 0.854, "largest_force_left_eV_per_angstrom": 0.838, "dopants": {"B": {"effective_coordination_number": 2.95, "oxygen_bond_angstrom": 1.373, "share_of_its_oxygens_on_Si": 0.0, "share_of_its_oxygens_on_Hf": 0.67}, "Tc": {"effective_coordination_number": 3.91, "oxygen_bond_angstrom": 1.732, "share_of_its_oxygens_on_Si": 0.0, "share_of_its_oxygens_on_Hf": 0.4}}, "Si_O_Si_bridges": 48, "oxygens_on_one_Si": 0, "O_O_bonds": 0}, "HSE06_on_that_structure": {"vacuum_step_hafnia_less_silica_eV": -2.905, "slab_gap_eV": 1.441}, "structure_from_the_learned_potentials": {"cell_angstrom": [10.5, 10.5, 32.0], "elements": "O O O O Si O O Si O O O Si O O Si O O Si O O O O O O O O O O Si O Si O Si O O Si O Si O O O O Si O Si O O Si O O Si Si Si O O Si O O O O O Si Si O Si Si O Si Si Si O O O O O O O O O O O Hf Hf O Hf Hf O O O O O O O O O O O O O Hf O Hf O Hf O O O Hf O O O O Hf O O O O O Hf O Hf O Hf Hf Hf Hf Hf Hf Hf Hf O O O Hf Hf O O Hf O O O Hf O Hf O Tc O O Tc O O O O Tc O Tc O O B O O O O Tc O O Tc B O O O O O O O O", "tags": "10111101010011110011001101001001100010001001010101010111000000010100100111211111222121211122212122222212121112221111221211211111212212222222111211111111111111111111111111111111", "positions_angstrom": [[1.315, 1.928, 10.158], [8.316, 8.392, 5.676], [4.842, 3.961, 11.929], [1.315, 0.354, 12.273], [1.436, 1.899, 11.796], [8.785, 4.733, 12.406], [6.318, 6.711, 5.497], [4.418, 2.387, 11.805], [1.421, 1.264, 5.751], [6.607, 0.59, 10.364], [6.534, 1.057, 6.176], [5.37, 5.598, 6.189], [4.522, 9.412, 10.576], [4.393, 5.064, 9.727], [8.545, 8.879, 11.739], [0.18, 2.794, 12.299], [9.181, 1.003, 5.817], [1.27, 0.757, 9.048], [7.758, 10.123, 12.455], [8.126, 2.175, 11.929], [0.269, 9.429, 5.952], [5.67, 9.144, 5.984], [8.108, 7.438, 12.362], [3.299, 7.438, 9.352], [2.613, 5.385, 7.792], [6.663, 5.615, 11.135], [7.86, 4.992, 8.353], [8.038, 2.604, 7.534], [5.074, 5.373, 11.163], [3.978, 0.631, 5.952], [2.709, 4.539, 6.408], [9.105, 6.187, 10.279], [3.659, 8.042, 10.831], [3.137, 3.019, 6.705], [5.168, 0.045, 8.249], [8.206, 8.943, 8.576], [1.14, 9.855, 9.841], [0.126, 0.5, 6.335], [1.202, 4.577, 5.816], [2.591, 0.856, 8.121], [2.881, 2.391, 12.347], [9.595, 8.329, 7.997], [6.825, 8.054, 6.258], [4.414, 6.818, 11.631], [2.78, 1.459, 6.62], [4.293, 1.617, 10.342], [8.992, 4.563, 6.014], [8.157, 6.01, 11.605], [10.44, 6.802, 6.023], [5.627, 1.534, 12.558], [10.389, 5.257, 6.496], [1.098, 9.49, 11.433], [3.793, 6.082, 8.633], [10.156, 8.934, 11.875], [9.401, 3.622, 10.12], [7.035, 0.987, 11.883], [3.939, 5.173, 5.52], [8.042, 10.459, 8.011], [7.034, 8.044, 7.887], [0.086, 0.824, 7.947], [4.993, 6.322, 7.59], [9.786, 8.22, 6.382], [7.77, 4.099, 7.004], [8.163, 8.892, 10.163], [9.235, 4.966, 9.223], [5.1, 0.271, 9.849], [6.305, 4.276, 6.345], [5.329, 0.082, 6.626], [9.254, 3.316, 11.724], [7.97, 1.132, 6.899], [10.423, 5.112, 8.131], [2.306, 8.426, 11.646], [3.493, 7.043, 19.011], [9.762, 3.738, 22.882], [5.749, 7.022, 26.449], [1.981, 5.348, 20.78], [0.3, 4.551, 17.068], [4.599, 3.34, 22.683], [4.679, 0.082, 22.843], [2.946, 1.692, 21.413], [8.511, 1.771, 24.686], [1.791, 8.768, 26.075], [4.378, 0.019, 24.976], [5.158, 0.81, 20.379], [9.625, 3.521, 24.976], [6.052, 5.395, 22.344], [5.79, 5.265, 24.493], [9.068, 3.657, 14.999], [5.176, 8.659, 16.706], [9.894, 6.992, 22.873], [8.191, 7.017, 26.501], [2.939, 0.018, 26.499], [3.262, 5.269, 24.687], [1.809, 3.578, 22.587], [0.498, 7.02, 26.447], [7.513, 1.809, 20.882], [5.749, 3.518, 26.45], [0.541, 8.767, 24.49], [2.939, 3.518, 26.503], [1.791, 5.268, 26.075], [8.19, 0.018, 26.499], [7.043, 8.767, 26.076], [2.828, 4.781, 18.403], [1.791, 1.766, 26.075], [4.56, 5.257, 20.953], [0.539, 5.269, 24.489], [9.957, 10.436, 22.888], [0.602, 8.621, 22.415], [4.607, 6.972, 22.886], [3.262, 1.77, 24.686], [8.513, 8.768, 24.686], [8.511, 5.27, 24.685], [0.802, 4.627, 19.016], [7.125, 3.656, 22.474], [0.618, 1.536, 17.37], [1.927, 7.051, 22.611], [8.19, 3.52, 26.503], [5.789, 1.76, 24.493], [3.356, 6.937, 21.166], [0.539, 1.76, 24.491], [3.162, 3.664, 21.117], [2.536, 9.008, 16.302], [7.042, 1.767, 26.077], [5.973, 8.817, 22.351], [3.259, 10.336, 20.709], [0.59, 5.356, 22.386], [1.138, 1.573, 22.502], [8.73, 3.48, 21.179], [4.376, 3.52, 24.979], [5.964, 1.706, 22.364], [2.939, 7.018, 26.5], [5.79, 8.766, 24.493], [10.003, 5.075, 20.649], [9.628, 0.019, 24.974], [7.042, 5.268, 26.077], [3.262, 8.768, 24.686], [0.499, 3.52, 26.445], [4.377, 7.02, 24.976], [5.749, 0.02, 26.449], [0.498, 0.019, 26.447], [10.105, 1.78, 21.225], [8.645, 0.152, 21.27], [6.894, 9.629, 20.412], [9.628, 7.019, 24.974], [7.961, 5.295, 17.609], [10.266, 4.792, 15.365], [8.818, 7.464, 19.073], [1.639, 8.36, 20.415], [3.668, 8.407, 17.374], [7.352, 5.001, 20.305], [3.546, 9.6, 18.703], [1.623, 2.916, 19.674], [6.366, 0.212, 18.389], [7.594, 6.181, 18.974], [7.238, 10.498, 22.729], [0.14, 8.202, 19.257], [6.219, 2.952, 17.454], [9.783, 8.944, 20.802], [6.146, 0.064, 19.741], [6.128, 6.94, 18.729], [8.201, 1.315, 16.48], [6.995, 7.12, 22.061], [9.711, 3.127, 19.089], [6.601, 1.38, 16.981], [9.317, 0.555, 19.152], [0.304, 9.232, 17.987], [0.247, 1.556, 18.99], [3.239, 6.005, 18.098], [0.737, 6.676, 18.646], [5.609, 0.917, 15.711], [1.958, 10.176, 22.343], [3.379, 6.568, 16.845], [9.662, 6.362, 15.174], [1.082, 4.575, 14.337], [4.386, 8.685, 21.049], [1.437, 0.442, 19.695]]}, "structure_after_r2SCAN": {"cell_angstrom": [10.5, 10.5, 32.0], "elements": "O O O O Si O O Si O O O Si O O Si O O Si O O O O O O O O O O Si O Si O Si O O Si O Si O O O O Si O Si O O Si O O Si Si Si O O Si O O O O O Si Si O Si Si O Si Si Si O O O O O O O O O O O Hf Hf O Hf Hf O O O O O O O O O O O O O Hf O Hf O Hf O O O Hf O O O O Hf O O O O O Hf O Hf O Hf Hf Hf Hf Hf Hf Hf Hf O O O Hf Hf O O Hf O O O Hf O Hf O Tc O O Tc O O O O Tc O Tc O O B O O O O Tc O O Tc B O O O O O O O O", "tags": "10111101010011110011001101001001100010001001010101010111000000010100100111211111222121211122212122222212121112221111221211211111212212222222111211111111111111111111111111111111", "positions_angstrom": [[1.317, 1.924, 10.166], [8.316, 8.392, 5.676], [4.832, 3.971, 11.937], [1.312, 0.353, 12.275], [1.448, 1.898, 11.798], [8.794, 4.72, 12.428], [6.318, 6.711, 5.497], [4.436, 2.391, 11.803], [1.421, 1.264, 5.751], [6.616, 0.584, 10.365], [6.534, 1.057, 6.176], [5.37, 5.598, 6.189], [4.515, 9.428, 10.581], [4.4, 5.072, 9.733], [8.545, 8.868, 11.737], [0.215, 2.825, 12.316], [9.181, 1.003, 5.817], [1.27, 0.757, 9.048], [7.754, 10.109, 12.461], [8.172, 2.15, 11.918], [0.269, 9.429, 5.952], [5.67, 9.144, 5.984], [8.127, 7.425, 12.376], [3.305, 7.44, 9.357], [2.613, 5.385, 7.792], [6.67, 5.604, 11.151], [7.86, 4.992, 8.353], [8.038, 2.604, 7.534], [5.078, 5.382, 11.165], [3.978, 0.631, 5.952], [2.709, 4.539, 6.408], [9.109, 6.18, 10.29], [3.662, 8.051, 10.828], [3.137, 3.019, 6.705], [5.168, 0.045, 8.249], [8.206, 8.943, 8.576], [1.144, 9.858, 9.846], [0.126, 0.5, 6.335], [1.202, 4.577, 5.816], [2.591, 0.856, 8.121], [2.901, 2.367, 12.357], [9.595, 8.329, 7.997], [6.825, 8.054, 6.258], [4.431, 6.834, 11.633], [2.78, 1.459, 6.62], [4.315, 1.628, 10.342], [8.992, 4.563, 6.014], [8.165, 5.995, 11.613], [10.44, 6.802, 6.023], [5.657, 1.55, 12.561], [10.389, 5.257, 6.496], [1.1, 9.487, 11.43], [3.793, 6.082, 8.633], [10.156, 8.934, 11.876], [9.41, 3.626, 10.126], [7.057, 0.983, 11.876], [3.939, 5.173, 5.52], [8.042, 10.459, 8.011], [7.034, 8.044, 7.887], [0.086, 0.824, 7.947], [4.993, 6.322, 7.59], [9.786, 8.22, 6.382], [7.77, 4.099, 7.004], [8.158, 8.881, 10.167], [9.235, 4.966, 9.223], [5.108, 0.274, 9.844], [6.305, 4.276, 6.345], [5.329, 0.082, 6.626], [9.276, 3.317, 11.725], [7.97, 1.132, 6.899], [10.423, 5.112, 8.131], [2.307, 8.423, 11.656], [3.568, 5.873, 19.391], [10.017, 2.448, 23.28], [5.987, 5.724, 26.861], [2.264, 4.058, 21.124], [0.197, 3.37, 17.544], [4.862, 2.08, 23.112], [4.903, -1.212, 23.254], [3.183, 0.428, 21.894], [8.75, 0.472, 25.098], [2.03, 7.469, 26.487], [4.616, -1.279, 25.388], [5.434, -0.376, 20.906], [9.863, 2.222, 25.388], [6.286, 4.109, 22.777], [6.028, 3.967, 24.905], [9.193, 3.222, 15.087], [5.547, 7.713, 17.107], [10.144, 5.691, 23.285], [8.429, 5.718, 26.913], [3.177, -1.28, 26.912], [3.501, 3.971, 25.099], [2.066, 2.315, 22.981], [0.736, 5.722, 26.859], [7.806, 0.546, 21.301], [5.987, 2.22, 26.862], [0.779, 7.468, 24.902], [3.177, 2.22, 26.915], [2.029, 3.97, 26.487], [8.428, -1.28, 26.911], [7.282, 7.469, 26.488], [2.899, 3.709, 18.518], [2.03, 0.468, 26.487], [4.828, 3.972, 21.338], [0.778, 3.971, 24.901], [10.183, 9.133, 23.283], [0.796, 7.33, 22.843], [4.833, 5.652, 23.296], [3.5, 0.472, 25.098], [8.752, 7.47, 25.098], [8.749, 3.971, 25.097], [1.044, 3.341, 19.372], [7.383, 2.395, 22.847], [0.892, 0.308, 17.786], [2.161, 5.786, 22.943], [8.428, 2.222, 26.915], [6.028, 0.462, 24.905], [3.627, 5.623, 21.539], [0.777, 0.461, 24.903], [3.431, 2.364, 21.515], [2.858, 7.778, 16.874], [7.28, 0.468, 26.489], [6.215, 7.537, 22.774], [3.573, 9.107, 21.187], [0.868, 4.067, 22.785], [1.394, 0.287, 22.933], [9.028, 2.214, 21.567], [4.615, 2.221, 25.391], [6.246, 0.454, 22.789], [3.177, 5.72, 26.912], [6.028, 7.468, 24.905], [10.284, 3.819, 21.054], [9.866, -1.279, 25.386], [7.28, 3.97, 26.489], [3.5, 7.47, 25.098], [0.737, 2.222, 26.857], [4.615, 5.722, 25.388], [5.988, -1.279, 26.861], [0.736, -1.28, 26.859], [10.403, 0.492, 21.63], [8.896, -1.117, 21.649], [7.133, 8.418, 20.756], [9.866, 5.721, 25.386], [7.729, 4.149, 17.914], [10.329, 4.158, 15.928], [9.003, 6.106, 19.429], [1.772, 7.079, 20.747], [4.116, 7.266, 17.839], [7.621, 3.769, 20.666], [4.003, 8.434, 19.197], [1.966, 1.675, 20.017], [6.617, -0.72, 18.864], [7.646, 4.968, 19.363], [7.478, 9.215, 23.117], [0.332, 6.889, 19.67], [5.555, 1.998, 19.109], [9.929, 7.589, 21.194], [6.404, -1.08, 20.181], [6.221, 5.848, 19.377], [7.609, 1.45, 17.301], [7.233, 5.838, 22.491], [9.993, 1.829, 19.547], [6.188, 0.864, 17.987], [9.605, -0.737, 19.576], [0.466, 7.953, 18.425], [0.54, 0.264, 19.407], [3.517, 4.868, 18.392], [0.911, 5.443, 18.951], [5.066, 0.555, 16.791], [2.175, 8.864, 22.718], [4.133, 5.421, 17.289], [9.732, 5.728, 16.253], [1.235, 4.266, 15.013], [4.618, 7.39, 21.492], [1.77, -0.839, 20.083]]}, "run_times": ["melt and quench of 2 cells with the learned potential PET-MAD, 64 runs (176 atoms): 3,810 to 7,221 s each on 4 vCPUs (AMD EPYC).", "r²SCAN relaxation, 127 runs (176 atoms): 197 to 989 s each on 16 vCPUs (AMD EPYC, Intel Xeon).", "HSE06 single point, 3 runs (176 atoms): 1,290 to 1,454 s each on 16 vCPUs (AMD EPYC, Intel Xeon)."]}